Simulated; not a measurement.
{"material": "amorphous TiO₂", "defect": "C in place of Ti", "method": "These results are calculated by density functional theory, in the hybrid HSE06 unless a key names another functional. The film is modelled by 6 periodic cells, with no surface, which were chosen from 8 for a low energy and a wide gap. First the learned potential PET-MAD-S 1.6 quenched them from the melt at about 50 K/ps, with springs to keep hot anions from pairing. r²SCAN then aged each by keeping whichever of over 100 local disturbances lowered it, and r²SCAN+rVV10 relaxed it to zero stress. Plain r²SCAN then relaxed its atoms once more. Each site is a random Ti atom of a cell. The film only relaxes about the defect, and isn't melted or annealed with it, so an impurity that was there during growth may be bonded otherwise. Our plane-wave PAW DFT code relaxed each charge at fixed volume and spin, first in r²SCAN (500 eV) from distorted starts and from the neighbouring charges' structures, and then in HSE06 (450 eV) from the best of those, at Γ. Spin–orbit coupling and zero-point motion are left out. Charged cells have Kumagai and Oba's correction, and vertical levels that of Gake et al., both in our own code, with the film's dielectric constants from perturbation theory in r²SCAN, at Γ in one to three of its cells.", "known_error": "In our tests, mostly on vacancies, H and main-group guests in oxides and nitrides, a site's thermodynamic level in HSE06 moved by 0.05 eV in VASP at the same structures (root mean square), by 0.2 in a cell four times as large, and by 0.2 with 60% more starts, which moved a mean of six sites by 0.1. Most hardly moved, and a few by 1 eV or more. Those starts moved HSE06's vertical levels by 0.4 eV, and formation energies in both HSE06 and r²SCAN by 0.2, apart from two sites in Si₃N₄. Where we compared them, HSE06's gaps of such cells lay from about 1.5 eV under measured ones (SiO₂ and AlN) to about 1 over (Nb₂O₅), so whether a level near an edge is in a real film's gap isn't settled.", "check_against_measurements": "In HSE06, eleven vertical levels in amorphous oxides were 0.9 eV from measured absorption, photoemission and detrapping energies (root mean square), which misses our bar of 0.6, though an absorption also has the attraction that these leave out. The error in a change was 1.2 eV, against 2.1 for predicting none. HSE06's thermodynamic levels in two silicate glasses failed against redox potentials in melts: under 80% of pairs were in order, and changes were worse than predicting none. A melt compensates each charge and these cells don't, and the errors follow the defect's charge, by about 1 eV for each unit.", "definitions": "A level is the Fermi level at which two relaxed charges are equal in energy, whatever barrier lies between them. A vertical level keeps the atoms of its first charge, and has no attraction between electron and hole. Each method's edges are its own highest filled and lowest empty levels of the same cell with nothing added. They can be tail states, and they and the film's own traps can lie on the miscoordinated atoms that a fast quench leaves. U is the level at which a charge gains an electron less that at which it loses one. It is given only at sites where every carrier is on or beside the defect, and the spin on the C changes in both steps with no bond between anions made or broken, so its mean needn't be the difference of the mean levels. A carrier counts as spread if under about half of it lies in a sphere of 15 atoms' volume. So small a cell can't hold a shallow, hydrogen-like state. A state with no unpaired electron is spin-restricted. Each method has its own state of each charge, which is the lowest that it found, except that one with a spread carrier has to be 0.7 eV lower to count, and one with a carrier trapped elsewhere 0.5 eV. Charges that weren't tried can be lower, as the film itself can trap further carriers. A bond is any contact within 0.45 Å of the covalent radii's sum that no third atom bridges at over 80°. Formation energies have the Fermi level at the method's own valence edge, and exchange atoms with graphite and ω-Ti. They leave out what the glass itself gained, where undoing the defect shows a gain. If the C held all the change, its formal valence would be the charge plus 4. An atom's spin or share is that in its Voronoi cell.", "charges_tried": ["+1", "0", "−1", "−2"], "site": "3 of 6", "place_angstrom": [9.91, 3.35, 2.09], "bonds_of_the_Ti_that_was_there_in_r2scan": "O at 1.81, O at 1.83, O at 1.88, O at 1.97, O at 1.98 Å", "the_host_cells_atoms_by_number_of_bonds_in_r2scan": {"O": {"2": 15, "3": 51, "4": 6}, "Ti": {"5": 11, "6": 23, "7": 2}}, "structure_before_relaxing_made_from_the_r2scan_host": {"lattice_angstrom": [[10.487, 0.106, 0.014], [0.114, 10.981, 0.241], [0.017, 0.239, 10.713]], "positions_angstrom": {"O1": [6.76, 10.45, 10.22], "O2": [5.53, 4.83, 2.28], "O3": [4.77, 5.55, 10.15], "O4": [4.25, 8.07, 8.54], "O5": [6.57, 1.28, 1.33], "O6": [2.35, 3.66, 6.35], "O7": [2.44, 10.53, 4.53], "O8": [7.01, 5.62, 9.1], "O9": [0.89, 9.74, 0.11], "O10": [2.96, 9.18, 2.09], "O11": [5.14, 6.14, 7.32], "O12": [2.54, 11.28, 7.85], "O13": [1.26, 11.02, 2.43], "O14": [10.51, 5.24, 1.99], "O15": [5.25, 8.4, 5.93], "O16": [8.03, 5.24, 6.68], "O17": [10.33, 3.77, 10.89], "O18": [1.51, 1.32, -0.18], "O19": [10.34, 4.93, 7.31], "O20": [3.52, 6.74, 1.22], "O21": [10.3, 7.32, 6.8], "O22": [0.78, 2.41, 7.95], "O23": [7.03, 9.34, 4.1], "O24": [3.74, 6.77, 4.85], "O25": [6.07, 3.58, 7.82], "O26": [4.7, 3.18, 0.64], "O27": [0.74, 2.7, 3.22], "O28": [9.84, 6.08, 9.46], "O29": [2.83, 9.12, 6.83], "O30": [0.33, 7.08, 0.6], "O31": [8.21, 10.33, 1.95], "O32": [8.21, 3.77, 2.57], "O33": [4.35, 1.87, 6.59], "O34": [9.52, 1.55, 1.7], "O35": [2.28, 6.34, 6.64], "O36": [9.49, 0.78, 10.05], "O37": [1.32, 7.17, 3.48], "O38": [3.7, 0.89, 0.93], "O39": [1.83, 5.41, 9.43], "O40": [3.73, 10.24, 10.18], "O41": [3.15, 4.97, 3.31], "O42": [10.23, 10.97, 6.58], "O43": [1.46, 1.49, 5.5], "O44": [0.58, 9.13, 5.17], "O45": [6.75, 1.93, 5.93], "O46": [3.51, 2.12, 3.72], "O47": [2.32, 4.02, 0.86], "O48": [6.95, 8.31, 8.52], "O49": [8.75, 9.08, 10.48], "O50": [0.47, 4.95, 4.96], "O51": [6.54, 6.06, 4.81], "O52": [5.69, 9.83, 1.75], "O53": [7.14, 3.56, 0.11], "O54": [5.52, 7.39, 3.0], "O55": [8.14, 7.61, 2.1], "O56": [1.34, 7.93, 8.83], "O57": [5.59, 1.83, 9.49], "O58": [9.43, 2.62, 5.8], "O59": [5.1, 4.12, 5.14], "O60": [5.49, 11.17, 4.68], "O61": [5.88, 7.73, 0.26], "O62": [5.42, 10.62, 7.65], "O63": [3.34, 3.02, 9.01], "O64": [6.24, 2.22, 3.41], "O65": [7.73, 0.83, 7.91], "O66": [9.6, 9.26, 8.29], "O67": [8.37, 7.79, 5.57], "O68": [8.86, 3.25, 8.81], "O69": [8.22, 0.63, 4.18], "O70": [10.38, 9.05, 2.5], "O71": [9.11, 6.4, 3.88], "O72": [7.87, 10.01, 6.6], "Ti73": [10.1, 7.09, 2.41], "Ti74": [6.88, 0.27, 3.06], "Ti75": [0.61, 5.41, 10.81], "Ti76": [2.98, 2.71, 10.76], "Ti77": [8.49, 1.1, 5.98], "Ti78": [5.48, 0.38, 0.22], "Ti79": [4.95, 5.67, 3.89], "Ti80": [7.42, 7.51, 3.91], "Ti81": [9.43, 6.11, 5.74], "Ti82": [3.8, 7.49, 6.71], "Ti83": [4.58, 8.16, 1.65], "Ti84": [1.9, 1.37, 3.67], "Ti85": [1.07, 6.27, 8.04], "Ti86": [3.83, 9.94, 8.34], "Ti87": [7.85, 9.9, 8.75], "Ti88": [0.51, 3.39, 6.18], "Ti89": [2.47, 10.56, 0.81], "Ti90": [1.44, 9.22, 3.44], "Ti91": [6.04, 1.59, 7.64], "Ti92": [1.59, 10.61, 6.23], "Ti93": [5.01, 2.14, 4.78], "Ti94": [0.11, 8.61, 9.93], "Ti95": [6.15, 4.94, 6.49], "Ti96": [5.8, 7.1, 9.22], "Ti97": [2.7, 2.28, 7.46], "Ti98": [3.92, 4.97, 1.14], "Ti99": [9.79, -0.08, 1.13], "Ti100": [6.17, 9.84, 5.77], "Ti101": [9.58, 9.05, 6.4], "Ti102": [5.78, 3.96, 9.72], "Ti103": [6.61, 3.27, 1.87], "Ti104": [2.11, 5.84, 4.5], "Ti105": [8.69, 4.97, 8.52], "Ti106": [7.34, 8.94, 0.95], "Ti107": [10.29, 2.3, 9.58], "C108": [9.91, 3.35, 2.09]}}, "gap_in_hse06_ev": 4.27, "gap_in_r2scan_ev": 3.01, "levels": [{"charges": "+1/0", "above_valence_edge_in_hse06_ev": 0.97, "below_conduction_edge_in_hse06_ev": 3.3, "above_valence_edge_in_r2scan_ev": 0.2, "notes_on_hse06": ["Here the spin changes on the atoms beside the C, and hardly on the C itself."]}, {"charges": "0/−1", "above_valence_edge_in_hse06_ev": 3.64, "below_conduction_edge_in_hse06_ev": 0.63, "above_valence_edge_in_r2scan_ev": 2.83, "notes_on_hse06": ["Here a carrier lies mainly on the film's atoms beyond the defect's first neighbours at charge −1, in a trap that the film has anyway or that the defect made."]}, {"charges": "−1/−2", "above_valence_edge_in_hse06_ev": 3.78, "below_conduction_edge_in_hse06_ev": 0.49, "above_valence_edge_in_r2scan_ev": 2.99, "notes_on_hse06": ["Here a carrier lies mainly on the film's atoms beyond the defect's first neighbours at charge −1 and −2, in a trap that the film has anyway or that the defect made."]}], "vertical_levels": [{"from_charge": "+1", "to_charge": "0", "above_valence_edge_in_hse06_ev": 2.55, "below_conduction_edge_in_hse06_ev": 1.72}], "states_in_hse06": [{"charge": "+1", "unpaired_electrons": 1, "carriers": "on or beside the defect", "lowest_of_the_charges_tried_at_fermi_levels": "below 0.97 eV", "formation_energy_in_r2scan_ev": 5.79, "correction_included_in_hse06_ev": -0.13, "bonds_of_the_added_C": "O at 1.25, O at 1.26, O at 1.30 Å", "atoms_with_most_spin": [{"atom": "O32", "spin": 0.83, "from_the_added_atom_angstrom": 1.3, "bonds": "C at 1.30 Å"}], "unpaired_electrons_tried_in_either_method": [1], "starts": {"HSE06": 3, "r²SCAN": 11}, "largest_force_ev_per_angstrom": 0.018, "relaxed_positions_of_atoms_that_moved_over_0.15_angstrom": {"O1": [6.62, 10.42, 10.17], "O5": [6.34, 1.17, 1.46], "O6": [2.32, 3.48, 6.26], "O7": [2.6, 10.46, 4.35], "O9": [0.67, 9.69, 0.11], "O10": [2.87, 9.14, 1.88], "O12": [2.58, 11.33, 7.62], "O14": [11.22, 5.48, 2.41], "O16": [8.1, 5.42, 6.67], "O19": [10.4, 5.09, 7.34], "O20": [3.47, 6.66, 1.07], "O21": [10.57, 7.46, 6.59], "O24": [3.48, 6.51, 4.86], "O27": [0.78, 2.53, 2.87], "O28": [9.66, 6.7, 9.08], "O30": [-0.07, 6.81, 0.63], "O32": [9.27, 3.52, 2.96], "O34": [9.41, 1.59, 2.11], "O35": [2.53, 6.25, 7.18], "O36": [9.43, 1.07, 10.35], "O37": [1.32, 7.4, 3.51], "O38": [3.61, 0.81, 0.84], "O39": [1.58, 5.49, 9.63], "O40": [3.56, 10.26, 9.98], "O41": [3.28, 4.86, 3.08], "O43": [1.39, 1.37, 5.15], "O44": [0.5, 9.38, 5.01], "O46": [3.68, 2.06, 3.72], "O49": [8.66, 9.28, 10.49], "O52": [5.58, 9.73, 1.64], "O53": [7.19, 3.57, 0.35], "O54": [5.32, 7.38, 3.01], "O56": [1.32, 8.08, 8.97], "O60": [5.64, 11.27, 4.67], "O64": [6.55, 2.39, 3.49], "O68": [8.91, 3.5, 8.84], "O69": [8.35, 0.58, 4.32], "Ti74": [7.05, 0.3, 3.18], "Ti75": [0.83, 5.2, 11.23], "Ti81": [9.56, 6.23, 5.7], "Ti84": [2.13, 1.22, 3.53], "Ti85": [1.07, 6.41, 8.18], "Ti86": [3.8, 9.9, 8.17], "Ti88": [0.5, 3.48, 6.39], "Ti89": [2.3, 10.45, 0.57], "Ti92": [1.59, 10.62, 6.07], "Ti93": [5.2, 2.2, 4.81], "Ti94": [-0.17, 8.32, 9.85], "Ti102": [5.94, 3.99, 9.73], "Ti103": [6.23, 3.1, 1.78], "Ti104": [1.87, 5.67, 3.89], "Ti105": [8.72, 5.24, 8.49], "Ti107": [10.23, 2.51, 9.64], "C108": [10.04, 2.53, 2.63]}}, {"charge": "0", "unpaired_electrons": 0, "lowest_of_the_charges_tried_at_fermi_levels": "above 0.97 eV and below 3.64 eV", "formation_energy_in_r2scan_ev": 6.0, "bonds_of_the_added_C": "O at 1.27, O at 1.28, O at 1.28 Å", "unpaired_electrons_tried_in_either_method": [0], "starts": {"HSE06": 1, "r²SCAN": 8}, "largest_force_ev_per_angstrom": 0.043, "relaxed_positions_of_atoms_that_moved_over_0.15_angstrom": {"O2": [5.75, 4.79, 2.31], "O6": [2.33, 3.49, 6.27], "O7": [2.45, 10.6, 4.37], "O9": [0.69, 9.66, 0.12], "O10": [2.88, 9.17, 1.93], "O12": [2.55, 11.34, 7.6], "O13": [1.16, 11.05, 2.3], "O14": [11.3, 5.49, 2.42], "O16": [8.11, 5.39, 6.66], "O21": [10.56, 7.44, 6.6], "O24": [3.52, 6.5, 4.86], "O26": [4.85, 3.14, 0.66], "O27": [0.3, 2.59, 3.0], "O28": [9.67, 6.66, 9.09], "O29": [2.75, 9.08, 6.71], "O30": [-0.03, 6.79, 0.64], "O32": [8.69, 3.42, 2.62], "O34": [9.27, 1.42, 2.03], "O35": [2.5, 6.23, 7.15], "O36": [9.49, 1.03, 10.27], "O37": [1.36, 7.42, 3.54], "O38": [3.74, 0.76, 0.76], "O39": [1.6, 5.45, 9.63], "O40": [3.41, 10.16, 9.93], "O41": [3.38, 4.86, 3.08], "O43": [1.21, 1.47, 5.22], "O44": [0.47, 9.37, 5.03], "O47": [2.5, 3.88, 0.9], "O49": [8.68, 9.26, 10.5], "O53": [7.27, 3.61, 0.21], "O56": [1.32, 8.04, 8.96], "O58": [9.41, 2.65, 5.96], "O68": [8.97, 3.49, 8.86], "Ti75": [0.9, 5.16, 11.25], "Ti76": [3.11, 2.6, 10.7], "Ti81": [9.57, 6.21, 5.7], "Ti84": [1.82, 1.36, 3.54], "Ti85": [1.06, 6.37, 8.18], "Ti86": [3.74, 9.89, 8.15], "Ti88": [0.48, 3.43, 6.33], "Ti89": [2.3, 10.47, 0.56], "Ti92": [1.52, 10.66, 6.09], "Ti94": [-0.15, 8.31, 9.88], "Ti98": [4.13, 4.87, 1.2], "Ti102": [5.94, 3.95, 9.75], "Ti103": [6.78, 3.24, 1.91], "Ti104": [1.92, 5.68, 3.89], "Ti105": [8.72, 5.22, 8.48], "Ti107": [10.29, 2.49, 9.64], "C108": [9.6, 2.53, 2.56]}}, {"charge": "−1", "unpaired_electrons": 1, "carriers": "some trapped elsewhere in the film", "lowest_of_the_charges_tried_at_fermi_levels": "above 3.64 eV and below 3.78 eV", "formation_energy_in_r2scan_ev": 8.83, "correction_included_in_hse06_ev": 0.19, "bonds_of_the_added_C": "O at 1.27, O at 1.28, O at 1.28 Å", "atoms_with_most_spin": [{"atom": "Ti79", "spin": 0.63, "from_the_added_atom_angstrom": 5.9, "bonds": "O at 1.92, O at 1.93, O at 2.01, O at 2.04, O at 2.05, O at 2.10 Å"}, {"atom": "Ti95", "spin": 0.14, "from_the_added_atom_angstrom": 5.7, "bonds": "O at 1.77, O at 1.88, O at 1.95, O at 1.98, O at 2.00 Å"}], "unpaired_electrons_tried_in_either_method": [1], "starts": {"HSE06": 2, "r²SCAN": 12}, "largest_force_ev_per_angstrom": 0.029, "relaxed_positions_of_atoms_that_moved_over_0.15_angstrom": {"O2": [5.77, 4.74, 2.33], "O6": [2.33, 3.47, 6.27], "O7": [2.45, 10.59, 4.36], "O9": [0.7, 9.66, 0.11], "O10": [2.88, 9.18, 1.93], "O12": [2.54, 11.34, 7.59], "O13": [1.16, 11.05, 2.29], "O14": [11.26, 5.49, 2.41], "O16": [8.11, 5.38, 6.66], "O21": [10.57, 7.43, 6.59], "O24": [3.42, 6.55, 4.87], "O27": [0.29, 2.58, 3.0], "O28": [9.65, 6.66, 9.08], "O29": [2.74, 9.07, 6.7], "O30": [-0.03, 6.79, 0.62], "O32": [8.68, 3.42, 2.62], "O34": [9.26, 1.42, 2.01], "O35": [2.52, 6.21, 7.2], "O36": [9.5, 1.03, 10.26], "O37": [1.34, 7.42, 3.49], "O38": [3.73, 0.78, 0.78], "O39": [1.58, 5.44, 9.64], "O40": [3.42, 10.19, 9.93], "O41": [3.32, 4.83, 3.1], "O43": [1.2, 1.45, 5.21], "O44": [0.47, 9.36, 5.02], "O47": [2.49, 3.87, 0.91], "O49": [8.68, 9.28, 10.49], "O53": [7.26, 3.6, 0.2], "O56": [1.32, 8.04, 8.95], "O58": [9.41, 2.64, 5.96], "O68": [8.97, 3.49, 8.86], "Ti75": [0.9, 5.14, 11.26], "Ti76": [3.12, 2.61, 10.7], "Ti81": [9.57, 6.2, 5.69], "Ti82": [3.72, 7.38, 6.63], "Ti84": [1.82, 1.35, 3.53], "Ti85": [1.05, 6.36, 8.18], "Ti86": [3.75, 9.88, 8.14], "Ti88": [0.47, 3.42, 6.32], "Ti89": [2.31, 10.48, 0.55], "Ti90": [1.43, 9.31, 3.32], "Ti92": [1.52, 10.65, 6.08], "Ti94": [-0.15, 8.31, 9.86], "Ti98": [4.13, 4.87, 1.28], "Ti99": [9.73, -0.21, 1.08], "Ti103": [6.77, 3.23, 1.9], "Ti104": [1.91, 5.68, 3.89], "Ti105": [8.71, 5.22, 8.47], "Ti107": [10.29, 2.49, 9.64], "C108": [9.59, 2.52, 2.55]}}, {"charge": "−2", "unpaired_electrons": 2, "carriers": "some trapped elsewhere in the film", "lowest_of_the_charges_tried_at_fermi_levels": "above 3.78 eV", "formation_energy_in_r2scan_ev": 11.82, "correction_included_in_hse06_ev": 0.42, "bonds_of_the_added_C": "O at 1.27, O at 1.28, O at 1.28 Å", "atoms_with_most_spin": [{"atom": "Ti73", "spin": 0.77, "from_the_added_atom_angstrom": 4.6, "bonds": "O at 1.94, O at 1.95, O at 1.99, O at 2.07, O at 2.08, O at 2.21 Å"}, {"atom": "Ti79", "spin": 0.51, "from_the_added_atom_angstrom": 5.8, "bonds": "O at 1.88, O at 1.91, O at 1.99, O at 2.02, O at 2.04, O at 2.12 Å"}, {"atom": "Ti95", "spin": 0.26, "from_the_added_atom_angstrom": 5.7, "bonds": "O at 1.78, O at 1.90, O at 1.95, O at 1.97, O at 2.02 Å"}], "other_minima": [{"uncorrected_energy_over_this_in_hse06_ev": 0.26, "unpaired_electrons": 0}], "unpaired_electrons_tried_in_either_method": [0, 2], "starts": {"HSE06": 4, "r²SCAN": 25}, "largest_force_ev_per_angstrom": 0.031, "relaxed_positions_of_atoms_that_moved_over_0.15_angstrom": {"O2": [5.78, 4.76, 2.34], "O6": [2.33, 3.48, 6.26], "O7": [2.45, 10.6, 4.37], "O9": [0.71, 9.68, 0.09], "O10": [2.88, 9.19, 1.91], "O12": [2.54, 11.34, 7.6], "O13": [1.2, 11.1, 2.27], "O14": [11.33, 5.44, 2.38], "O16": [8.09, 5.38, 6.66], "O18": [1.62, 1.34, -0.32], "O21": [10.56, 7.43, 6.58], "O24": [3.46, 6.52, 4.89], "O26": [4.87, 3.15, 0.69], "O27": [0.28, 2.59, 3.02], "O28": [9.65, 6.62, 9.08], "O29": [2.74, 9.08, 6.7], "O30": [0.1, 6.79, 0.57], "O32": [8.67, 3.43, 2.62], "O34": [9.25, 1.41, 2.06], "O35": [2.5, 6.22, 7.18], "O36": [9.52, 1.04, 10.28], "O37": [1.39, 7.44, 3.52], "O38": [3.74, 0.78, 0.79], "O39": [1.61, 5.41, 9.59], "O40": [3.44, 10.21, 9.93], "O41": [3.35, 4.84, 3.09], "O43": [1.2, 1.46, 5.21], "O44": [0.46, 9.37, 5.03], "O47": [2.51, 3.88, 0.88], "O49": [8.68, 9.21, 10.49], "O53": [7.27, 3.59, 0.19], "O58": [9.41, 2.63, 5.97], "O68": [8.97, 3.47, 8.86], "O69": [8.26, 0.57, 4.31], "Ti75": [0.91, 5.17, 11.22], "Ti76": [3.14, 2.62, 10.69], "Ti79": [4.9, 5.68, 4.03], "Ti82": [3.72, 7.37, 6.64], "Ti84": [1.82, 1.35, 3.53], "Ti85": [1.03, 6.36, 8.18], "Ti86": [3.75, 9.88, 8.14], "Ti89": [2.33, 10.5, 0.56], "Ti92": [1.52, 10.66, 6.08], "Ti94": [-0.09, 8.33, 9.93], "Ti98": [4.13, 4.88, 1.28], "Ti102": [5.93, 3.98, 9.74], "Ti104": [1.88, 5.68, 3.86], "Ti105": [8.71, 5.2, 8.47], "Ti107": [10.31, 2.51, 9.65], "C108": [9.58, 2.53, 2.57]}}]}